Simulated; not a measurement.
{"formula": "Mn3CrSe6", "space_group": "R3", "property": "band gap", "method": {"name": "HSE06, without phonons or spin–orbit coupling", "program": "dft", "known_error": "In our tests HSE06 and r²SCAN disagreed on which magnets are half-metals, as on Co₂MnSi and Co₂FeSi, and we have no test of one spin's gap against measurement."}, "notes": ["HSE06 exaggerates a metal's splitting of the spins, and can make a half-metal of one that really has no such gap, or no moments.", "The calculation keeps the crystal's symmetry, so it could miss a gap that needs orbitals or charges to order, or atoms to pair.", "The remaining notes are on the crystal's structure and ground state.", "Without a U, r²SCAN can turn an insulating sulfide or selenide with moments into a metal, as r²SCAN did GaV₄S₈ in our tests, though most such metals had no gap in HSE06 either.", "r²SCAN can give a metal moments that are too large, or that the real one lacks, and can choose the wrong order."], "caution": "The crystal's structure or ground state is in some doubt; see the notes after the results.", "structure": {"cell": {"a": 6.466, "c": 17.298}, "sites": [["Mn", "3a", 0, 0, 0], ["Mn", "3a", 0, 0, 0.1902], ["Mn", "3a", 0, 0, 0.4973], ["Cr", "3a", 0, 0, 0.6874], ["Se", "9b", 0.0046, 0.6944, 0.5941], ["Se", "9b", 0.0213, 0.3516, 0.7594]], "relaxed_in": "r²SCAN", "starting_structure": "a calculated one from the Alexandria database"}, "values": {"band_gap_eV": 0.0, "gap_of_one_spin_eV": 2.28}, "ground_state": {"method": "r²SCAN", "program": "dft", "energy_above_hull_meV_per_atom": 46, "band_gap_eV": 0.0, "magnetic_order": "ferromagnetic"}, "notes_on_the_results": {"notes": ["The valence and conduction bands overlap, by at least 0.53 eV.", "It is a half-metal in HSE06: the minority spin has a gap of 2.28 eV, with the Fermi level about 0.4 eV above the gap's lower edge.", "In r²SCAN it is a half-metal too.", "The remaining notes are on the crystal's structure and ground state.", "The Mn ions lie on a symmetry axis and, by a rough count from the net moment, may have their d level partly filled, and no run started from a Jahn–Teller distortion that alternates from ion to ion. So r²SCAN could have missed a gap that needs such a distortion, or an order of the orbitals or charges."]}, "run_times": {"this_property": ["HSE06 single point with band energies, 2 runs (10 atoms, 98 k-points, bands at 12 k-points, spin-polarised): 3.0 to 4.2 min each on 16 vCPUs (Intel Xeon).", "PBEsol+U single point, 6 runs (10 atoms, 16 k-points, spin-polarised): 8 to 25 s each on 4 vCPUs (Intel Xeon), summing to 92 s.", "PBEsol+U search for the lowest filling of the orbitals (10 atoms, 16 k-points, spin-polarised, light settings): 2.3 min on 4 vCPUs (Intel Xeon).", "Together these used 2.2 vCPU-hours."]}}